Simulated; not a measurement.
{"formula": "Sr3O(CO4)", "space_group": "I4/mcm", "property": "point defect", "of": {"defect": "La on Sr's site", "site": ["Sr", "8h", 0.1814, 0.6814, 0]}, "method": {"name": "HSE06 supercell at one k-point, with the atoms held where r²SCAN left them after a search in PBEsol, and corrected for its size", "program": "VASP 6.6.1, with our DFT code for the band gap and the permittivities, and pydefect 0.10.1 for the correction"}, "notes": ["VASP then ran HSE06 on five of the defect's structures and on the perfect cell, with the atoms held. Those are the states that were stable in r²SCAN or might become so, with any other spin that lay lowest in PBEsol but that neither of the two could hold, and the hybrid hasn't tested any other charge. The valence-band top is the perfect cell's highest level, moved by r²SCAN's step from its k-point to the true top, and the gap of 6.6 eV is HSE06's by our DFT code.", "Where La has a partly filled d or f shell, its levels are less sure, since its structures and spins come from semilocal functionals, and a hybrid too can misplace such a shell.", "This La has its usual valence at a charge of +1, so at −2 the last electrons may be trapped on the host's atoms beside it. Only the nearest neighbours are listed, so longer bonds may be left out.", "The remaining notes are on the crystal's structure and ground state.", "The gap in r²SCAN is typically 20 to 30% too narrow, by our tests."], "caution": "Some of these results are doubtful; see the notes after them.", "structure": {"cell": {"a": 6.816, "c": 10.023}, "sites": [["Sr", "4a", 0, 0, 0.25], ["Sr", "8h", 0.1814, 0.6814, 0], ["C", "4b", 0, 0.5, 0.25], ["O", "4c", 0, 0, 0], ["O", "16l", 0.1182, 0.6182, 0.3328]], "relaxed_in": "r²SCAN", "starting_structure": "a guess, made by putting other elements into a known structure and scaling its cell"}, "values": {"host_band_gap_eV": 6.58, "stable_charges": null, "transition_levels": [{"charges": "+1/0", "above_valence_band_eV": null, "below_conduction_band_eV": null}, {"charges": "0/-1", "above_valence_band_eV": null, "below_conduction_band_eV": null}, {"charges": "-1/-2", "above_valence_band_eV": null, "below_conduction_band_eV": null}]}, "ground_state": {"method": "r²SCAN", "program": "our DFT code", "energy_above_hull_meV_per_atom": 71, "magnetic_order": "none"}, "notes_on_the_results": {"notes": ["Charges from +1 to −3 were calculated, in a supercell of 72 atoms whose images lie 9.6 Å apart. There, at one mean-value k-point, away from Γ, VASP relaxed 22 defect structures with PBEsol, and then, with r²SCAN, the best at each charge that the defect held. A relaxation stops, often at its first step in the second functional, once it is predicted to gain under 4 meV more in the first or 8 meV in the second, and that gain is counted. One that runs out of steps may have up to 50 meV left. The size correction (after Kumagai and Oba) uses a static permittivity of 13.6 to 17.1 by axis. Of two sites it is on the one that is lowest at a charge of +1, by 0.04 eV in PBEsol. Its other charges were started only there, and on another site its levels may differ.", "The study in r²SCAN has these doubts. At a charge of 0 the electron settles on La, whose empty 4f levels r²SCAN puts too low, so that charge's energy and levels aren't settled. At a charge of −2 the electron settles on La, whose empty 4f levels r²SCAN puts too low, so that charge's energy and levels aren't settled. Whether a charge more negative than 0 is stable isn't known, since that turns on an energy that this method can't give. The hybrid ran only on its structures, so a level beside a charge of 0 and −2 isn't settled here either.", "As the Fermi level rises through the gap, the defect's charge seems to go from +1 to 0, then −1, then −2. (+1/0) isn't settled, and came out 5.34 eV above the valence-band top and 1.24 eV below the conduction-band bottom. (0/−1) isn't settled, and came out 5.85 eV above the valence-band top and 0.73 eV below the conduction-band bottom. (−1/−2) isn't settled, and came out 6.26 eV above the valence-band top and 0.32 eV below the conduction-band bottom.", "Counting from the valence-band top, the study from r²SCAN's energies, in the same gap, has (+1/0) at 5.34 eV; (0/−1) at 5.84 eV; (−1/−2) at 6.27 eV; (−2/−3) at 6.52 eV. Not all of that study's levels are settled.", "At a charge of +1, it has 8 O at 2.41 to 2.64 Å, where Sr had 8 O at 2.50 to 2.68 Å. At a charge of 0, with one unpaired electron and 73% of the atoms' spin on one La, it has 8 O at 2.42 to 2.73 Å, where Sr had 8 O at 2.50 to 2.68 Å. At a charge of −1, it has 8 O at 2.44 to 2.79 Å, where Sr had 8 O at 2.50 to 2.68 Å. At a charge of −2, with one unpaired electron and 57% of the atoms' spin on one La, it has 7 O at 2.50 to 2.79 Å, where Sr had 8 O at 2.50 to 2.68 Å (of which 1 O is now 3.42 Å away), and 3 O atoms have moved 0.5 to 0.7 Å off their sites.", "In r²SCAN another spin lay about as low at a charge of −1 and −2. The hybrid may not have been run with that spin, so such a charge may be more stable than it seems here.", "HSE06 often makes so wide a gap too narrow, by a few tenths of an eV or, in the widest, by over 2 eV, so levels may lie further from one edge or both than is given, and one just inside the true gap may be missed."], "on_the_method": {"known_error": "Twenty donors' levels were 0.13 eV from measured ones on average, but the eight deeper than 0.1 eV were 0.3 off and the worst 1.2."}}, "run_times": {"this_property": ["Our DFT code, r²SCAN single point (18 atoms, 75 k-points): 6 s on 4 vCPUs (Intel Xeon).", "Our DFT code, HSE06 single point with band energies (18 atoms, 3×3×3 k-mesh, bands at 2 k-points): 27 s on 16 vCPUs (AMD EPYC).", "Our DFT code, r²SCAN single point with band energies (18 atoms, 75 k-points, bands at 4 k-points): 13 s on 4 vCPUs (Intel Xeon).", "Our DFT code, r²SCAN DFPT Γ-point phonons, permittivity and Born charges with their ground state (18 atoms, 75 k-points, further k-points of its own for the field's response): 41 s on 16 vCPUs (Intel Xeon).", "pydefect, finite-size charge corrections, 29 runs: 1 to 3 s each on 4 vCPUs, summing to 78 s.", "Its runs, timed or not, include those on the perfect crystal, and the semilocal search for the defect's structures."]}}